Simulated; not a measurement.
{"formula": "BaNiIrO6", "space_group": "P312", "property": "infrared spectrum", "method": {"name": "r²SCAN+U (U = 2.4 eV on Ni), from the harmonic vibrations at Γ and the Born charges, with those charges from Berry phases, and with the electronic permittivity in HSE06", "program": "dft", "known_error": "In our tests of r²SCAN on 200 measured infrared and Raman lines of 41 crystals, half of the frequencies were within 1.6% and nine in ten within 7%, soft ones worst, but no intensity was compared with a measurement; none of those tests was on a magnet."}, "notes": ["In our tests HSE06's electronic permittivity was 5% below the measured one in MnO, and 7 to 25% below PBEsol+U's in four oxides.", "By symmetry, the optical modes are 3A1, seen in Raman spectra alone; 5A2, seen in infrared spectra alone; and 8E, seen in both Raman and infrared spectra.", "Only a few kinds of bond are examined in naming a mode's motion, so it may also stretch others.", "The magnetic order has less symmetry than the atoms, and the modes are averaged over its domains, so any splitting that it causes is left out.", "The lines are at their harmonic, transverse frequencies. Stability away from Γ wasn't calculated. Intensities are areas, averaged over directions and for a mole of the formula as it's written. A relative one has the largest as 100, and is null where symmetry forbids the line. Brackets give the direction of the field that is absorbed. Only the main shares of the kinetic energy are given.", "The values leave out spin–orbit coupling.", "The remaining notes are on the crystal's structure and ground state.", "The magnetic orders were compared without spin–orbit coupling, which is strong on Ir, and can change which is lowest.", "r²SCAN+U can choose the wrong magnetic order, or give one to a crystal that really has none."], "caution": "The crystal's structure or ground state is in some doubt; see the notes after the results.", "structure": {"cell": {"a": 5.035, "c": 5.815}, "sites": [["Ba", "1a", 0, 0, 0], ["Ni", "1d", "1/3", "2/3", 0.5], ["Ir", "1f", "2/3", "1/3", 0.5], ["O", "6l", 0.3713, -0.0082, 0.6799]], "relaxed_in": "r²SCAN+U (U = 2.4 eV on Ni)", "starting_structure": "a calculated one from the Alexandria database"}, "values": {"infrared_active_lines": 13, "strongest_line_cm-1": 514, "its_intensity_km_per_mol": 4292, "total_intensity_km_per_mol": 7575, "highest_polar_longitudinal_frequency_cm-1": 681, "lines": [{"frequency_cm-1": 87, "symmetry": "E (⊥ c)", "relative_intensity": 3, "raman_active": true, "kinetic_energy": "Ba 71%, Ir 16%"}, {"frequency_cm-1": 117, "symmetry": "A2 (∥ c)", "relative_intensity": 4, "raman_active": false, "kinetic_energy": "Ba 61%, O 27%"}, {"frequency_cm-1": 186, "symmetry": "A2 (∥ c)", "relative_intensity": 0, "raman_active": false, "kinetic_energy": "Ir 44%, O 30%, Ni 19%"}, {"frequency_cm-1": 231, "symmetry": "E (⊥ c)", "relative_intensity": 0, "raman_active": true, "kinetic_energy": "O 99%"}, {"frequency_cm-1": 269, "symmetry": "A2 (∥ c)", "relative_intensity": 2, "raman_active": false, "kinetic_energy": "O 64%, Ni 30%"}, {"frequency_cm-1": 302, "symmetry": "E (⊥ c)", "relative_intensity": 4, "raman_active": true, "kinetic_energy": "O 66%, Ir 26%"}, {"frequency_cm-1": 316, "symmetry": "A1", "relative_intensity": null, "raman_active": true, "kinetic_energy": "O 100%"}, {"frequency_cm-1": 345, "symmetry": "E (⊥ c)", "relative_intensity": 0, "raman_active": true, "kinetic_energy": "O 49%, Ni 42%"}, {"frequency_cm-1": 514, "symmetry": "E (⊥ c)", "relative_intensity": 100, "raman_active": true, "kinetic_energy": "O 82%, Ni 15%", "motion": "stretches Ni–O"}, {"frequency_cm-1": 517, "symmetry": "E (⊥ c)", "relative_intensity": 28, "raman_active": true, "kinetic_energy": "O 86%", "motion": "stretches Ni–O"}, {"frequency_cm-1": 534, "symmetry": "A2 (∥ c)", "relative_intensity": 0, "raman_active": false, "kinetic_energy": "O 87%", "motion": "stretches Ni–O"}, {"frequency_cm-1": 573, "symmetry": "E (⊥ c)", "relative_intensity": 3, "raman_active": true, "kinetic_energy": "O 97%", "motion": "stretches Ir–O"}, {"frequency_cm-1": 585, "symmetry": "A1", "relative_intensity": null, "raman_active": true, "kinetic_energy": "O 100%", "motion": "stretches Ni–O"}, {"frequency_cm-1": 614, "symmetry": "A2 (∥ c)", "relative_intensity": 16, "raman_active": false, "kinetic_energy": "O 73%, Ni 20%", "motion": "stretches Ir–O"}, {"frequency_cm-1": 635, "symmetry": "E (⊥ c)", "relative_intensity": 17, "raman_active": true, "kinetic_energy": "O 94%", "motion": "stretches Ir–O"}, {"frequency_cm-1": 717, "symmetry": "A1", "relative_intensity": null, "raman_active": true, "kinetic_energy": "O 100%", "motion": "stretches Ir–O"}]}, "ground_state": {"method": "r²SCAN+U", "program": "dft", "energy_above_hull_meV_per_atom": 64, "magnetic_order": "antiferromagnetic"}, "notes_on_the_results": {"notes": ["The Born charges, as means over directions and each element's atoms, are 3.15 for Ba, 3.32 for Ni, 5.46 for Ir and −1.99 for O. A line's dipole needn't follow from the mean Born charges, since their principal values run from 2.45 to 4.56 for Ba, from 0.66 to 4.65 for Ni, from 2.77 to 6.81 for Ir and from −3.59 to −0.60 for O.", "The remaining notes are on the crystal's structure and ground state.", "In its magnetic order, a distortion shifts atoms by up to 0.01 Å, which is averaged out in the structure that is given.", "The crystal has moments on Ir, which has no U, and in our tests on such compounds the gap in r²SCAN+U was typically a third of HSE06's."]}, "run_times": {"this_property": ["r²SCAN+U finite-difference Γ-point phonons with their ground state (36 atoms, 72 k-points, spin-polarised): 77 min on 16 vCPUs (Intel Xeon).", "r²SCAN+U single point with Berry-phase polarisation, 55 runs (36 atoms, 100 k-points, spin-polarised): 68 s to 7.1 min each on 16 vCPUs, summing to 3.6 h.", "HSE06 single point (36 atoms, 18 k-points, spin-polarised): 77 s on 16 vCPUs (AMD EPYC).", "HSE06 DFPT permittivity and Born charges with their ground state (36 atoms, 18 k-points, further k-points of its own for the field's response, spin-polarised): 21 min on 32 vCPUs (Intel Xeon).", "Together these used 90 vCPU-hours."]}}